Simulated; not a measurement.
{"formula": "Cu3O2(BO3)", "space_group": "P2_1/c", "property": "altermagnetism and spin splitting", "method": {"name": "r²SCAN", "program": "dft", "known_error": "Its classing of a given order agreed with a second analysis for all 137 antiferromagnets in our tests, and r²SCAN overstated the largest splitting by 40% in the one metal that we set against photoemission (Yang et al., arXiv:2405.12575)."}, "notes": ["These values belong to the calculated collinear order, which may well not be the real one, and another order would have others.", "In the calculated order, spins are parallel out to 3.24 Å, and opposed in all of the Cu1–Cu3 pairs at 3.28 Å and in all at 4.61 Å. An element's sites are numbered as they come in the structure. The real crystal's pattern can be another.", "A mean splitting is over a k-mesh with points where symmetry allows no splitting, which in our tests made it typically 5% too low, and can hide most of a small one.", "The remaining notes are on the crystal's structure and ground state.", "r²SCAN can choose the wrong magnetic order, or give one to a crystal that really has none."], "caution": "The crystal's structure or ground state is in some doubt; see the notes after the results.", "structure": {"cell": {"a": 3.238, "b": 11.666, "c": 9.705, "beta": 101.54}, "sites": [["Cu", "2a", 0, 0, 0], ["Cu", "2d", 0.5, 0, 0.5], ["Cu", "4e", -0.0069, 0.2192, 0.4934], ["Cu", "4e", 0.509, 0.6157, 0.262], ["B", "4e", 0.4797, 0.6371, 0.7442], ["O", "4e", -0.1156, 0.0767, 0.3947], ["O", "4e", 0.0459, 0.1439, 0.0909], ["O", "4e", 0.475, 0.7388, 0.6716], ["O", "4e", 0.4325, 0.537, 0.6669], ["O", "4e", 0.4712, 0.1385, 0.6131]], "relaxed_in": "r²SCAN", "starting_structure": "a calculated one from the Materials Project"}, "values": {"is_altermagnet": true, "largest_spin_moment_within_a_sphere_μB": 0.74, "wave_type": "d", "mean_splitting_in_the_top_1_eV_of_filled_states_eV": 0.018, "mean_splitting_in_the_bottom_1_eV_of_empty_states_eV": 0.02, "largest_splitting_in_those_filled_states_eV": 0.113, "is_clearly_below_other_sorts_of_order": false, "best_other_order_less_best_altermagnet_meV_per_magnetic_atom": 0.9}, "ground_state": {"method": "r²SCAN", "program": "dft", "energy_above_hull_meV_per_atom": 28, "magnetic_order": "antiferromagnetic"}, "notes_on_the_results": {"notes": ["It is an altermagnet, of d-wave type. No translation or inversion takes one spin's atoms to the other's, but a twofold screw rotation does. So the two spins' bands are split, with a sign that changes across two surfaces through Γ. Of the orders that were searched, the best that isn't an altermagnet lies 1.4 meV per magnetic atom higher. That compares the best order of each sort on the structure and k-points of the search's rougher runs, and so leaves out what each gains by relaxing. An order that alternates from cell to cell is no altermagnet. For each of the 7 distinct ways to double the cell, the one that is most like this order was also run, with no atom moved from this order's own relaxed structure. The lowest of those, which alternates across the (001) planes, lies within 1 meV per magnetic atom of it, which is too close to rank. The energy that is given for the best other order counts the lowest of the doubled cells too.", "The splittings leave out spin–orbit coupling, and are between each band and the same band of the other spin at its k-point. The largest splitting found in the top 1 eV of the filled states is 0.11 eV, between −0.93 and −0.81 eV from the valence top, at a point near k = (0.22, 0.25, 0.18). Bands are paired in order of energy, which understates a splitting where they cross. Here k is in the reciprocal axes of the conventional cell.", "The remaining notes are on the crystal's structure and ground state.", "The crystal's relaxation moved far from the starting structure.", "Without a U, the gap in r²SCAN of a compound with moments on an open d shell can be several times too narrow."]}, "run_times": {"this_property": ["r²SCAN single point, 8 runs (spin-polarised): from 36 s (36 atoms, 80 k-points) to 1.9 min (72 atoms, 40 k-points) on 16 vCPUs (AMD EPYC), summing to 11 min."]}}